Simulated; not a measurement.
{"formula": "Ba4Au3Si20", "space_group": "Pm-3n", "property": "relaxed structure and formation energy", "method": {"name": "r²SCAN", "program": "dft", "known_error": "On alloys and other crystals with few anions or none in our tests, it missed measured formation enthalpies by 0.05 eV per atom and volumes by 1.5% on average. Its competing phases and elements may have used one too. Put on one zero, their energies agreed within 0.13 meV per atom in nine of ten, but about one magnetic run in fifty ended in another state."}, "notes": ["A learned potential took the relaxation's first steps, and DFT finished it. No distortion of lower symmetry was looked for, except any that an order of spins or orbitals brings, so the crystal may be unstable against one.", "The values with spin–orbit coupling rest on a further run, with no atom moved. All the others leave it out.", "The hull is built from a list of measured and predicted phases of these elements, in the same method. Most of those were relaxed by a learned potential and then loosely by DFT, which in a few left the potential's cell as it was.", "In our tests the cohesive energies of 22 transition metals missed by 0.4 eV per atom on average, and a compound carries its elements' errors in proportion.", "The states at the Fermi level are averaged over about 0.1 eV.", "A label such as Ba1 counts that element's sites, in the structure's order.", "The formation energy is relative to bcc Ba, fcc Au and diamond Si.", "Our list of phases has no other structure of this formula, so none was compared."], "values": {"formation_energy_eV_per_atom": -0.325, "energy_above_hull_meV_per_atom": 0, "cohesive_energy_eV_per_atom": 4.46, "band_gap_eV": 0.0, "states_at_fermi_level_per_eV_per_atom": 0.36, "unenhanced_sommerfeld_coefficient_mJ_per_K2_per_mol_of_atoms": 0.85, "density_g_per_cm3": 4.94, "volume_Å3_per_atom": 21.17, "magnetic_order": "none", "formation_energy_with_spin_orbit_eV_per_atom": -0.335, "band_gap_with_spin_orbit_eV": 0.0, "states_at_fermi_level_with_spin_orbit_per_eV_per_atom": 0.34, "dimensions_of_bonding": 3, "is_polar": false, "nearest_neighbours_Å": {"Si–Si": 2.4, "Au–Si": 2.47, "Ba–Si": 3.33}, "neighbours": {"Ba1": "20 Si (8 at 3.33 and 12 at 3.42 Å)", "Ba2": "20 Si (8 at 3.53, 8 at 3.89 and 4 at 4.04 Å) and 4 Au at 3.70 Å", "Au": "4 Si at 2.47 Å and 4 Ba at 3.70 Å", "Si1": "4 Si at 2.40 Å, 4 Ba (1 at 3.33 and 3 at 3.89 Å) and 3 Au at 3.89 Å [9 more Si at 3.84 to 3.91 Å]", "Si2": "3 Si (2 at 2.40 and 1 at 2.45 Å), 1 Au at 2.47 Å and 4 Ba (1 at 3.42, 2 at 3.53 and 1 at 4.04 Å) [10 more Si at 3.90 to 4.00 Å]"}, "lowest_mixture_of_other_formulas": [{"formula": "Si", "share_of_atoms": 0.526}, {"formula": "Ba2AuSi3", "space_group": "Fddd", "share_of_atoms": 0.4, "formation_energy_eV_per_atom": -0.658, "structure_is_by_analogy": true}, {"formula": "BaAu3Si", "space_group": "P4/nmm", "share_of_atoms": 0.074, "formation_energy_eV_per_atom": -0.612, "structure_is_from": "OQMD"}], "energy_above_that_mixture_meV_per_atom": -16}, "measured": ["Measured: volume 20.96 Å³/atom (diffraction)."], "structure": {"cell": {"a": 10.456}, "sites": [["Ba", "2a", 0, 0, 0], ["Ba", "6c", 0.25, 0, 0.5], ["Au", "6d", 0.25, 0.5, 0], ["Si", "16i", 0.1837, 0.1837, 0.1837], ["Si", "24k", 0, 0.1172, 0.3049]], "relaxed_in": "r²SCAN", "before_relaxation": {"source": "a calculated one from the Materials Project", "space_group": "Pm-3n", "cell": {"a": 10.512}, "sites": [["Ba", "2a", 0, 0, 0], ["Ba", "6c", 0.25, 0, 0.5], ["Au", "6d", 0.25, 0.5, 0], ["Si", "16i", 0.1837, 0.1837, 0.1837], ["Si", "24k", 0, 0.1169, 0.3044]]}}, "notes_on_the_results": {"notes": ["The relaxed crystal is itself among the listed phases, one from the Materials Project, and the Materials Project or the COD lists a sample in its space group.", "No moments survive from a start with parallel spins."]}, "run_times": {"relaxation_and_ground_state": ["The learned potential PET-MAD, first guess at the structure, which DFT may not use (54 atoms): 18 s on 4 vCPUs (AMD EPYC).", "r²SCAN single point, 4 runs (54 atoms): from 10 s (32 k-points, light settings) to 25 s (5×5×5 k-mesh) on 16 vCPUs (AMD EPYC), summing to 75 s.", "r²SCAN relaxation (54 atoms, 32 k-points, 5 steps): 31 s on 16 vCPUs (AMD EPYC).", "r²SCAN single point with band energies, 2 runs (54 atoms, 54 k-points, bands at 19 k-points): 32 to 36 s each on 16 vCPUs (AMD EPYC).", "r²SCAN single point with density of states (54 atoms, 3×3×3 k-mesh, 6×6×6 k-mesh for the density of states): 27 s on 16 vCPUs (AMD EPYC).", "r²SCAN+SOC single point with density of states (54 atoms, 3×3×3 k-mesh, 6×6×6 k-mesh for the density of states): 87 s on 16 vCPUs (AMD EPYC).", "Together these used 78 vCPU-minutes."]}}